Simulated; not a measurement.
{"formula": "Rb2ZrAs2S6", "space_group": "P-3", "property": "band gap under pressure", "method": {"name": "r²SCAN+rVV10, from cells of slightly less and more volume with the shape and atoms relaxed, at 0 K", "program": "dft", "known_error": "In our tests of r²SCAN on nine mostly stiff crystals without moments, the gap's dE/d ln V was on average 1.0 eV from the measured one and its dE/dP 7 meV per GPa, though a soft crystal's error per GPa can be many times that."}, "notes": ["The remaining notes are on the crystal's structure and ground state.", "The gap in r²SCAN+rVV10 is typically 20 to 30% too narrow, by our tests."], "caution": "Some of these results are doubtful; see the notes after them.", "values": {"gap_slope_with_pressure_meV_per_GPa": -9.9, "gap_slope_with_log_volume_eV": 0.32, "least_direct_gap_slope_with_log_volume_eV": null, "hydrostatic_bulk_modulus_GPa": 32.4}, "structure": {"cell": {"a": 6.787, "c": 7.41}, "sites": [["Rb", "2d", "1/3", "2/3", 0.4084], ["Zr", "1a", 0, 0, 0], ["As", "2d", "1/3", "2/3", 0.9351], ["S", "6g", 0.1088, 0.3377, 0.7852]], "relaxed_in": "r²SCAN+rVV10", "starting_structure": "a guess, made by putting other elements into another crystal's structure, and relaxing or resizing it with learned potentials"}, "ground_state": {"method": "r²SCAN+rVV10", "program": "dft", "energy_above_hull_meV_per_atom": 0, "band_gap_eV": 1.92, "magnetic_order": "none"}, "notes_on_the_results": {"notes": ["With 2% less and more volume (steps of 0.02 in ln V), and the shape and atoms relaxed, the pressure changes by +0.68 and −0.61 GPa, which is a bulk modulus of 32.4 GPa. Each 1% of volume changes a by 0.20% and c by 0.60%.", "The r²SCAN+rVV10 gap changes by −10 meV when squeezed and by +3 meV when stretched, so dE/d ln V is 0.32 eV and dE/dP is −9.9 meV per GPa. The two sides differ, so that slope is rough.", "The least direct gap changes by −13 meV when squeezed and by +4 meV when stretched. Those make no single slope. The squeezed side alone gives a dE/d ln V of 0.63 eV and the stretched side 0.19, and neither counts as a result.", "A slope of under 1 eV in the volume is within the method's error, so even its sign is unsure."]}, "run_times": {"this_property": ["r²SCAN+rVV10 relaxation in a fixed cell, 5 runs (11 atoms, 150 k-points): from 9 s (4 steps) to 18 s (3 steps) on 16 vCPUs (Intel Xeon), summing to 65 s.", "r²SCAN+rVV10 single point with band energies, 3 runs (11 atoms, bands at 39 k-points): from 5 s (36 k-points) to 8 s (4×4×4 k-mesh) on 16 vCPUs (Intel Xeon), summing to 18 s.", "Together these used 22 vCPU-minutes."]}}